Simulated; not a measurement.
{"reaction": "SnCl3(OSiH3) → SnCl2(OSiH3) + Cl", "what": "Loss of Cl from trichloro(siloxo)tin as a radical, in the gas", "ligands": {"OSiH3": "siloxo"}, "about": "Each species is calculated as one uncharged molecule in vacuum, in its lowest form found, whatever its form in a real solid, liquid or vapour. Molecules are chosen to fill series, and some have never been made.", "series": ["Loss of Cl from MCl3(OSiH3) as a radical, in the gas", "Loss of Cl from SnCl3Z as a radical, in the gas"], "method": {"program": "The DFT code, in Gaussian basis sets, with all electrons and scalar relativity (X2C).", "structures": "Shapes, conformers and spins were searched with the learned potential OrbMol-v2. The lowest few of each spin were then relaxed in PBE0-D3(BJ), which also gave the harmonic vibrations. That used x2c-TZVPPall on C and H, and the energies' basis on other atoms.", "energies": "Single points on those structures, each with a search for lower electronic states, in x2c-TZVPPall (quadruple zeta from K on) with added diffuse functions, and with no counterpoise correction. Open shells are unrestricted, and so is a singlet where that lowers it. Each species has the spin that is lowest in ωB97M-V, which is the main method. ωB97M(2) is a double hybrid.", "CCSD(T)": "On restricted Hartree–Fock orbitals, in x2c-TZVPPall, plus MP2's change on going to x2c-QZVPPall with added diffuse functions. Hf to Hg instead have cc-pwCVTZ-PP and cc-pwCVQZ-PP, with core potentials. The valence is correlated, with any shells just under it, and the rest is frozen. It isn't extrapolated to a complete basis.", "thermal_terms": "An ideal gas at 1 bar, of rigid rotors with PBE0-D3(BJ)'s unscaled harmonic vibrations. The entropy of modes under about 100 cm⁻¹ is damped by Grimme's formula. Only one conformer counts, so entropies and free energies of floppy molecules are rough. All the methods share these terms, and the spin–orbit shift.", "charges_and_bond_orders": "Intrinsic charges and spin populations come from the DFT code's own form of intrinsic atomic orbitals, and bond orders are Wiberg–Mayer indices in similar orbitals.", "spin_orbit_coupling": "Its shift is that of self-consistent two-component PBE0, in a triple-zeta basis with spin–orbit core potentials on heavy atoms. A light degenerate radical has its first-order lowering instead, and a free F, Cl or Br atom has its hydride's shift plus that lowering (an atom's from the DFT code's built-in PBE atom)."}, "check_against_measurements": "On 36 measured main-group bond enthalpies (nearly all to H, halogens or alkyls, and none of them to Ga or In), ωB97M-V is off by a mean of 10 kJ/mol (3.1%), and passes the marks that were set beforehand. Its changes between like molecules are 18% off, and 40 of the 40 clear ones have the right sign. The other methods' mean errors are PBE0-D3(BJ) 4.7% on 39, r²SCAN-D4 5.4% on 39, ωB97M(2) 3.3%, CCSD(T) 3.3% on 38. Cases that the two ωB97M functionals were probably fitted to don't count for those.", "check_of_the_search": "Of 139 random reactions that were searched again, with 2.5 times the effort and other random starts, 0 of 263 species and 2 of 32 saddles came out over 4 kJ/mol lower. The largest fall in a barrier was 41 kJ/mol (13%). The reaction enthalpies moved by a mean of 0.1 kJ/mol (0.04%). That leaves out 1 whose repeat hadn't ended.", "products_less_reactants": {"enthalpy_at_298_K_kJ_per_mol": {"ωB97M-V": 353.9, "PBE0-D3(BJ)": 346.5, "r²SCAN-D4": 344.2, "ωB97M(2)": 356.3, "CCSD(T)": 351.4}, "agreement": "The 5 values agree on its sign. They span 12 kJ/mol, or 3% of ωB97M-V's.", "its_parts_kJ_per_mol": {"ωB97M-V electronic energy": 360.3, "spin–orbit shift": -3.8, "PBE0-D3(BJ) zero-point energy": -4.8, "heating to 298 K": 2.1}, "PBE0-D3(BJ)_entropy_at_298_K_J_per_mol_K": 142, "ωB97M-V_Gibbs_energy_at_1_bar_kJ_per_mol": {"298 K": 312, "500 K": 282, "700 K": 253}, "D3(BJ)_dispersion's_part_of_PBE0's_value_kJ_per_mol": 6.9}, "the_broken_bond_in_PBE0-D3(BJ)": {"ligand": "Cl", "distances_Å": {"Sn–Cl": 2.295}, "bond_order": 0.84, "relaxed_force_constant_N_per_m": 245, "ligand's_intrinsic_charge_e": -0.34, "ligand's_Bader_charge_e": -0.53, "electronic_energy_to_part_the_unrelaxed_fragments_kJ_per_mol": 359, "their_relaxation_afterwards_kJ_per_mol": {"the rest": -8, "the ligand": 0}}, "ceilings_on_the_rate": {"method": "A rough ceiling, as no path was searched: the equilibrium constant, times the rate at which the two products would rejoin if every collision of hard spheres 5 Å across did so, and at most kT/h. A barrier to rejoining, a change of spin or the need to line up makes the real rate lower, perhaps by powers of ten. It's the forward rate alone, in the high-pressure limit, so a small molecule at a reactor's pressure can be far slower, and a surface far faster. The rates aren't checked against measurements, and an error of 10 kJ/mol changes one 8-fold at 300 °C. The methods share their entropies, whose error can be tenfold too, and isn't in the spread.", "200 °C": {"log10_of_the_rate_per_s": {"ωB97M-V": -21.8, "PBE0-D3(BJ)": -20.9, "r²SCAN-D4": -20.7, "ωB97M(2)": -22.0, "CCSD(T)": -21.5}, "spread_across_methods_in_powers_of_ten": 1.3, "in_ωB97M-V": {"set_by": "the products' parting", "ΔH_kJ_per_mol": 354, "log10_of_the_prefactor_of_exp(−ΔH/RT)_per_s": 17.3}}, "300 °C": {"log10_of_the_rate_per_s": {"ωB97M-V": -15.0, "PBE0-D3(BJ)": -14.3, "r²SCAN-D4": -14.1, "ωB97M(2)": -15.2, "CCSD(T)": -14.7}, "spread_across_methods_in_powers_of_ten": 1.1, "in_ωB97M-V": {"set_by": "the products' parting", "ΔH_kJ_per_mol": 354, "log10_of_the_prefactor_of_exp(−ΔH/RT)_per_s": 17.3}}, "400 °C": {"log10_of_the_rate_per_s": {"ωB97M-V": -10.2, "PBE0-D3(BJ)": -9.6, "r²SCAN-D4": -9.4, "ωB97M(2)": -10.4, "CCSD(T)": -10.0}, "spread_across_methods_in_powers_of_ten": 0.9, "in_ωB97M-V": {"set_by": "the products' parting", "ΔH_kJ_per_mol": 354, "log10_of_the_prefactor_of_exp(−ΔH/RT)_per_s": 17.3}}}, "species": [{"species": "SnCl3(OSiH3)", "name": "trichloro(siloxo)tin", "formula": "H3Cl3OSiSn", "spin": "singlet", "starts_relaxed": {"by the learned potential": 16, "by DFT, until clearly higher": 2}, "in_PBE0-D3(BJ)": {"bonds_to_the_centre": [{"ligand": "Cl", "count": 3, "distances_Å": {"Sn–Cl": 2.289}, "bond_order": 0.86, "relaxed_force_constant_N_per_m": 248, "ligand's_intrinsic_charge_e": -0.33}, {"ligand": "OSiH3", "count": 1, "distances_Å": {"Sn–O": 1.92}, "bond_order": 0.73, "relaxed_force_constant_N_per_m": 365, "ligand's_intrinsic_charge_e": -0.46}], "angles_degrees": {"Cl–Sn–Cl": [110, 111], "Cl–Sn–O": [108, 109]}, "centre's_charge_e": {"intrinsic": 1.46, "Bader": 2.2}, "dipole_moment_D": 0.59, "highest_filled_level_eV": -9.15, "orbital_gap_eV": 6.24, "zero_point_energy_kJ_per_mol": 86.2, "entropy_at_298_K_J_per_mol_K": 438, "strongest_harmonic_infrared_bands_[cm⁻¹,km/mol]": [[404, 131], [951, 126], [960, 698], [2219, 186], [2242, 114]], "atoms_Å": "Sn 0.000 0.000 0.000; Cl 1.128 -0.673 1.875; Cl -1.719 -1.453 -0.449; Cl -0.790 2.126 0.282; Si 1.503 -1.005 -2.755; O 1.213 0.010 -1.488; H 1.681 -2.399 -2.272; H 2.742 -0.534 -3.415; H 0.371 -0.971 -3.716"}}, {"species": "SnCl2(OSiH3)", "name": "dichloro(siloxo)tin", "formula": "H3Cl2OSiSn", "spin": "doublet", "⟨S²⟩_in_ωB97M-V": 0.755, "starts_relaxed": {"by the learned potential": 24, "by DFT, until clearly higher": 4}, "in_PBE0-D3(BJ)": {"bonds_to_the_centre": [{"ligand": "Cl", "count": 1, "distances_Å": {"Sn–Cl": 2.331}, "bond_order": 0.9, "relaxed_force_constant_N_per_m": 204, "ligand's_intrinsic_charge_e": -0.33}, {"ligand": "Cl", "count": 1, "distances_Å": {"Sn–Cl": 2.341}, "bond_order": 0.87, "relaxed_force_constant_N_per_m": 198, "ligand's_intrinsic_charge_e": -0.35}, {"ligand": "OSiH3", "count": 1, "distances_Å": {"Sn–O": 1.948}, "bond_order": 0.78, "relaxed_force_constant_N_per_m": 312, "ligand's_intrinsic_charge_e": -0.46}], "angles_degrees": {"Cl–Sn–Cl": [110], "Cl–Sn–O": [105, 106]}, "centre's_charge_e": {"intrinsic": 1.15, "Bader": 1.69}, "centre's_intrinsic_spin_population": 0.59, "dipole_moment_D": 2.01, "highest_filled_level_eV": -7.62, "orbital_gap_eV": 2.72, "zero_point_energy_kJ_per_mol": 81.4, "entropy_at_298_K_J_per_mol_K": 415, "strongest_harmonic_infrared_bands_[cm⁻¹,km/mol]": [[365, 73], [728, 49], [950, 869], [2203, 97], [2228, 225]], "atoms_Å": "Sn 0.000 0.000 0.000; Cl -0.559 -2.137 -0.746; Cl -0.219 0.099 2.329; Si -2.044 2.605 -0.280; O -1.395 1.156 -0.715; H -2.425 3.334 -1.514; H -3.243 2.390 0.568; H -1.054 3.415 0.481"}}, {"species": "Cl", "name": "chlorine atom", "formula": "Cl", "smiles": "[Cl]", "spin": "doublet", "⟨S²⟩_in_ωB97M-V": 0.752}], "run_times": ["search over shapes, conformers and spins, with the learned potential OrbMol-v2, 2 runs (8 to 9 atoms): 26 to 39 s each on 4 vCPUs (AMD EPYC).", "PBE0-D3(BJ) relaxations and vibrations, in the DFT code, 3 runs (1 to 9 atoms): 5 to 746 s each on 4 vCPUs (AMD EPYC, Intel Xeon).", "single points in four functionals, with PBE0's charges and bond orders, in the DFT code, 3 runs (1 to 9 atoms): 7 to 93 s each on 4 vCPUs (AMD EPYC, Intel Xeon).", "PBE0 single points without and with spin–orbit coupling, in the DFT code, 3 runs (2 to 9 atoms): 3 to 61 s each on 4 vCPUs (AMD EPYC).", "CCSD(T) in a triple-zeta basis, and MP2 in a quadruple-zeta one, in the DFT code, 2 runs (8 to 9 atoms): 63 to 157 s each on 16 vCPUs (AMD EPYC).", "CCSD(T) in a triple-zeta basis, and MP2 in a quadruple-zeta one, in the DFT code (1 atoms): 4 s on 4 vCPUs (AMD EPYC).", "PBE0-D3(BJ) single points of the two unrelaxed fragments, in the DFT code (8 atoms): 8 s on 4 vCPUs (AMD EPYC)."]}